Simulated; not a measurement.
{"step": "Al(N(CH3)2)F2* → AlF2* + N(CH3)2*", "face": "RuAl(100)", "about": "Part of a network of reactions for the thermal atomic layer deposition of RuAl on itself. The slab was cut from the crystal at rev-vdW-DF2's lattice (a = 2.993 Å), and is 8.8 Å thick, with its lowest 57% of atoms held and Al outermost. In rev-vdW-DF2 it had the lowest surface energy of 8 endings of 5 low-index faces that aren't polar, each in its smallest cell, at chemical potentials midway between those of the film's equilibria with its two neighbouring solids. In rev-vdW-DF2's tests of this slab with Cl, CO and an adatom, a finer k-mesh than the energies' moved an energy of adsorption by up to 0.02 eV (0.9%), a wider cell (where the site was the same) by 0.02 eV (0.9%), and more held layers by 0.02 eV (1.2%), where the percentages are of those energies' mean size.", "method": "Plane-wave PAW DFT in our DFT code. rev-vdW-DF2 made the structures and vibrations, from starts that learned potentials proposed, and r²SCAN+rVV10, optB88-vdW and RPBE are single points on those structures. optB88-vdW is close kin to rev-vdW-DF2, so their agreement shows little, and RPBE has no dispersion, so it binds large fragments too weakly. A star marks what is adsorbed. Each fragment is alone in its cell on a clean face, where a film that grows is crowded and rough. Energies are electronic, with no zero-point energy unless they say so. The slab is Al48Ru36, with its lowest 48 atoms held, in a cell of 1.07 nm² by 25 Å, with a dipole correction. Its k-mesh is 2×2 shifted for structures and 3×3 for energies, which are extrapolated from a Gaussian smearing of 0.2 eV. Each energy had a search for lower electronic states. rev-vdW-DF2's also tested for a magnet, and the other methods have spin only where it found one. Wavenumbers are with the slab held still, so by the reduced mass the stretch of a bond to one of its atoms is too low, by up to about half where that atom is much the lighter. Reactants and products are each at their lowest found, and apart, from runs that aren't among those timed here. Free molecules and solids were relaxed in rev-vdW-DF2 too, in cells and meshes of their own, and each method has one cutoff for them and the slab. Atoms count as bonded within 1.22 times the sum of their covalent radii plus 0.1 Å, and hollows of different stacking aren't told apart.", "search": "The learned potential PET-MAD began 18 scans and 40 guesses with the bonds half made, and refined the lowest, which it also tried at 24 other places. Another learned potential climbed from 32 copies of the lowest tops. DFT tried 3 of the lowest paths, and a lower one may exist. Moves between sites and conformers are taken to be faster than the step. One calculator jumped between all these structures, which is the likely cause of any warning on its trajectory's energy.", "known_errors": ["Against 15 barriers of small molecules on Ru, Rh, Ir and NiAl, derived from measurements (three are those of functionals that match molecular beams, one of them RPBE), the mean absolute error was 0.41 eV (46% of the mean size) in rev-vdW-DF2, 0.50 (55%) in r²SCAN+rVV10, 0.35 (39%) in optB88-vdW and 0.16 (18%) in RPBE. On average rev-vdW-DF2 put the 7 from the gas 0.56 eV (77%) too low, the 5 splittings on the surface 0.29 eV (31%) too low and the 3 recombinations 0.28 eV (22%) too high. In rev-vdW-DF2, 29 differences between them of over 0.2 eV (0.87 on average) were 58% off, and 86% had the right sign. So rev-vdW-DF2 missed our pass mark (0.2 eV and 25%, with differences under 50% off and 85% right in sign). RPBE met it. Trends between faces are barely tested. No measured case had a halogen, a precursor or a large ligand, or was on Mo or a silicide.", "In all 26 whole reactions that were checked against tabulated enthalpies (of metal halides, carbonyls and RuO₄), all four methods put the way from the gaseous precursor to the film too far uphill, by a mean 1.6 to 1.9 eV a molecule (47% to 57% of the mean size). Their spread doesn't show this error, and how it's shared among the steps is unknown.", "A random 162 steps were searched again on PET-MAD alone, about three times as hard and from another seed. In rev-vdW-DF2 its top was over 0.1 eV lower (about 14% of a typical barrier) in 24, and that much higher in 11. Only 10 of the lower ones were converged saddles that lead to the products, and those were at most 0.5 eV lower.", "As a test of the program alone, VASP made r²SCAN+rVV10 single points on the same structures for 1099 steps of smaller fragments without spin. Its barriers differed from our DFT code's by a mean 0.004 eV (0.6% of their mean size), and by at most 0.03."], "outcome": "The top is a saddle that was converged on DFT's forces, with a negative curvature along its mode. DFT relaxations from its two sides gave the structures before and after it. Those could stop at 0.05 eV/Å, so either may be a shelf and no true minimum.", "top_above_the_reactants_eV": {"rev-vdW-DF2": 1.34, "r²SCAN+rVV10": 1.53, "optB88-vdW": 1.33, "RPBE": 1.23, "range": "0.30 eV, 22% of their mean size (0.20 eV without RPBE)"}, "top_above_the_free_molecule_eV": {"rev-vdW-DF2": -1.62, "r²SCAN+rVV10": -1.71, "optB88-vdW": -1.71, "RPBE": -0.71, "range": "1.00 eV, 70% of their mean size (0.09 eV without RPBE)", "signs": "agree"}, "reaction_energy_eV": {"rev-vdW-DF2": 1.03, "r²SCAN+rVV10": 1.45, "optB88-vdW": 1.02, "RPBE": 1.0, "range": "0.45 eV, 40% of their mean size (0.43 eV without RPBE)", "signs": "agree"}, "rates": {"about": "By transition-state theory, at kT/h over the highest in free energy of the top and the two sides, with no tunnelling, diffusion or count of equivalent paths. Where two fragments meet, a constant is per site, and is to be multiplied by both coverages. The adsorbate's atoms vibrate harmonically on a rigid slab, with imaginary modes and those under 50 cm⁻¹ raised to that, which understates the entropy of what is loosely bound.", "°C": [200, 300, 400], "forward": {"rev-vdW-DF2_zero_point_change_to_the_top_eV": -0.06, "rev-vdW-DF2_prefactor_over_the_top_at_300_°C_per_s": "1.3e+13", "log10_rate_constant_per_s": {"rev-vdW-DF2": [-0.6, 1.8, 3.5], "r²SCAN+rVV10": [-2.6, 0.2, 2.2], "optB88-vdW": [-0.5, 1.9, 3.6], "RPBE": [0.6, 2.8, 4.4], "range": [3.2, 2.6, 2.2], "range_without_RPBE": [2.1, 1.7, 1.4]}}, "backward": {"rev-vdW-DF2_zero_point_change_to_the_top_eV": 0.01, "rev-vdW-DF2_prefactor_over_the_top_at_300_°C_per_s": "4.6e+12", "log10_rate_constant_per_s": {"rev-vdW-DF2": [9.3, 9.9, 10.3], "r²SCAN+rVV10": [11.8, 12.0, 12.1], "optB88-vdW": [9.2, 9.8, 10.3], "RPBE": [10.1, 10.6, 10.9], "range": [2.6, 2.2, 1.8], "range_without_RPBE": [2.6, 2.2, 1.8]}}, "from_the_gas": {"about": "Of an ideal gas that is trapped at every collision, and then either leaves or takes this step, on 15 sites a nm².", "collisions_per_site_and_s_at_10_Pa": [7700.0, 7000.0, 6500.0], "log10_chance_per_collision": {"rev-vdW-DF2": [0.0, 0.0, 0.0], "r²SCAN+rVV10": [0.0, 0.0, 0.0], "optB88-vdW": [0.0, 0.0, 0.0], "RPBE": [0.0, -0.1, -0.4], "range": [0.0, 0.1, 0.4], "range_without_RPBE": [0.0, 0.0, 0.0]}}}, "in_rev-vdW-DF2": {"apart": {"Al(N(CH3)2)F2*": "Al to 4 Al and 1 Ru; N to 1 Al; F to 1 Al", "AlF2*": "Al to 4 Al; F to 1 Al (×2)", "N(CH3)2*": "N to 2 Al"}, "along_the_path": {"before": {"eV_against_the_top_on_the_structures_mesh": -1.35, "parting_Al1–N6_Å": 1.94, "bonded": "Al to 4 Al and 1 Ru; N to 1 Al; F to 1 Al"}, "top": {"eV_against_the_top_on_the_structures_mesh": 0.0, "parting_Al1–N6_Å": 3.08, "bonded": "Al to 4 Al and 1 Ru; N to 1 Al; F to 1 Al"}, "after": {"eV_against_the_top_on_the_structures_mesh": -0.28, "parting_Al1–N6_Å": 3.71, "bonded": "Al to 4 Al and 1 Ru; N to 2 Al; F to 1 Al"}}, "at_the_top": {"bonds_to_the_slab_Å": {"Al1–Ru(s)": [2.4], "Al1–Al(s)": [2.65, 2.78, 2.85, 2.98], "N6–Al(s)": [1.95], "F11–Al(s)": [1.93]}, "own_bonds_Å": {"C2–N6": 1.46, "N6–C7": 1.47, "Al1–F11": 1.81, "Al1–F12": 1.67}, "bader_charge_e": -0.57, "bader_charges_e": {"Al1": 2.08, "C2": 0.33, "N6": -1.37, "C7": 0.32, "F11": -0.95, "F12": -0.88}, "work_function_eV": {"clean": 3.36, "with_it": 3.8}, "d_band_centre_of_the_bonded_atoms_when_clean_eV": -1.24, "largest_move_of_a_slab_atom_Å": 0.57, "wavenumbers_cm-1": "148i 82 89 96 128 139 161 196 211 230 250 259 268 280 334 478 523 795 909 1021 1070 1109 1119 1197 1377 1398 1404 1421 1436 1455 2859 2865 2904 2917 2925 2951", "structure_Å": "Al1 0.00 0.00 1.71; C2 -3.71 -0.70 2.86; H3 -4.58 -0.27 3.39; H4 -3.03 -1.12 3.63; H5 -4.08 -1.55 2.25; N6 -3.05 0.30 2.03; C7 -2.75 1.47 2.85; H8 -2.12 1.23 3.72; H9 -2.23 2.24 2.26; H10 -3.69 1.92 3.24; F11 0.29 -1.75 2.07; F12 0.21 0.77 3.17; Ru(s) -0.06 0.16 -0.69; Al(s) 0.41 -2.13 0.18; Al(s) -0.49 2.41 0.02; Al(s) 2.21 0.62 0.03; Al(s) -2.37 -0.18 0.27"}}, "notes": ["No barrier was sought between the gas and its adsorbed state."], "run_times": ["a search for a fragment's poses with the learned potential PET-MAD (96 atoms): 481 s on 16 vCPUs (AMD EPYC).", "a search for a step's saddles with the learned potential PET-MAD (96 atoms): 1,089 s on 16 vCPUs (AMD EPYC).", "rev-vdW-DF2 search for a saddle and its ends in our DFT code, with the learned potential PET-MAD choosing the steps, 2 runs (96 atoms): 425 to 591 s each on 16 vCPUs (AMD EPYC, Intel Xeon).", "rev-vdW-DF2 relaxation of a slab in our DFT code (84 atoms): 28 s on 16 vCPUs (AMD EPYC).", "rev-vdW-DF2 single point on a slab in our DFT code, with a search for lower electronic states, 3 runs (84 to 96 atoms): 19 to 206 s each on 16 vCPUs (AMD EPYC).", "r²SCAN+rVV10 single point on a slab in our DFT code, with a search for lower electronic states, 2 runs (84 to 96 atoms): 89 to 246 s each on 16 vCPUs (AMD EPYC).", "optB88-vdW single point on a slab in our DFT code, with a search for lower electronic states, 2 runs (84 to 96 atoms): 42 to 113 s each on 16 vCPUs (AMD EPYC, Intel Xeon).", "RPBE single point on a slab in our DFT code, with a search for lower electronic states, 2 runs (84 to 96 atoms): 21 to 54 s each on 16 vCPUs (AMD EPYC, Intel Xeon).", "searches for saddles and their ends with a learned potential, and not DFT (96 atoms): 28 s on one shared H100.", "rev-vdW-DF2 force constants of an adsorbate by finite differences in our DFT code, 2 runs (96 atoms): 396 to 831 s each on 16 vCPUs (AMD EPYC, Intel Xeon)."]}